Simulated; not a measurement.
{"formula": "SrZrO3", "space_group": "Pnma", "property": "relaxed structure and ground state", "method": {"name": "r²SCAN+D3", "program": "dft", "in_general": "The crystal is relaxed with density functional theory in a plane-wave PAW code, using r²SCAN+D3, with spin. That is r²SCAN, a meta-GGA functional, with the D3(BJ) correction for dispersion forces. DFT starts from a learned potential's guess (PET-MAD or PET-OMat) where that lies near the starting structure, and from the starting structure too where the guess goes far. A few collinear magnetic orders are tried wherever a moment survives, and the relaxation keeps the starting symmetry unless such an order lowers it. All this is at 0 K, for perfectly ordered crystals, without zero-point energy, spin–orbit coupling or a Hubbard U. D3 adds an attraction between pairs of atoms, whose strength goes by their elements and their numbers of neighbours. It is used with Becke–Johnson damping and without its three-body term. D4 has one, but its pair terms differ too, since they depend on charges and have other fitted numbers. In the binding between layers, chains or molecules, that difference outweighed the triples in about half of 38 crystals that we compared. For some elements the pairs' strength can change abruptly with the number of neighbours, which put steps of up to 75 meV per atom in the energies of their measured crystals as we scaled the cells. Such steps turned up with Cr, Mn, Fe, Co, Ni, Ge, Mo, Tc, Ru, Pd, In, Sn, W, Re, Tl and Pb, though seldom with some of them."}, "values": {"volume_Å3_per_atom": 13.77, "density_g_per_cm3": 5.47, "formation_energy_eV_per_atom": -3.64, "band_gap_eV": 4.31, "least_direct_gap_eV": 4.33, "magnetic_order": "none"}, "structure": {"cell": {"a": 5.823, "b": 8.185, "c": 5.777}, "sites": [["Sr", "4c", 0.0311, 0.25, 0.4933], ["Zr", "4a", 0, 0, 0], ["O", "4c", 0.4809, 0.25, 0.5753], ["O", "8d", 0.2138, 0.5396, 0.7136]], "relaxed_in": "r²SCAN+D3", "starting_structure": "a measured one from the Crystallography Open Database", "before_relaxation": {"space_group": "Pnma", "cell": {"a": 5.811, "b": 8.196, "c": 5.791}, "sites": [["Sr", "4c", 0.0242, 0.25, 0.496], ["Zr", "4a", 0, 0, 0], ["O", "4c", 0.488, 0.25, 0.589], ["O", "8d", 0.208, 0.525, 0.7197]]}}, "measured": ["Measured at an unlisted temperature: a = 5.811 Å, b = 8.196 Å and c = 5.791 Å (Cavalcante et al., Solid State Sciences 9, 1020, 2007; COD 1528398). The relaxed volume is 0.2% smaller. In the measured cell, the relaxed fractional coordinates put every atom within 0.13 Å of its measured place."], "notes_on_the_results": {"notes": ["Relaxed SrZrO₃: space group Pnma, 20 atoms in the primitive cell, 13.77 Å³ per atom, 5.47 g/cm³", "Neighbours: Sr has 10 O at 2.51 to 3.30 Å [2 more O at 3.45 Å]. Zr has 6 O (2 at 2.09 and 4 at 2.10 Å) [ZrO₆ octahedron]. O1 has 2 Zr at 2.09 Å (155° apart) and 4 Sr (2 at 2.51 to 2.66 and 2 at 3.24 to 3.30 Å). O2 has 2 Zr at 2.10 Å (156° apart) and 3 Sr (1 at 2.54, 1 at 2.79 and 1 at 2.89 Å). The shortest Sr–Zr distance is 3.41 Å.", "Formation energy: −3.640 eV per atom, from fcc Sr (space group Fm-3m, ferromagnetic in r²SCAN+D3, unlike the real metal; the moments lower it by about 8 meV per atom), ω-Zr (space group P6/mmm; r²SCAN+D3 puts this form 16 meV per atom lower than hcp Zr) and O₂ molecules.", "Magnetism: no moments survive from a start with parallel spins.", "Band gap (r²SCAN+D3): 4.31 eV, indirect, from a point near k = (0, 0.08, 0.13) to Γ. At their nearest, the two edges' k-points lie 0.15 Å⁻¹ apart. The least direct gap is 4.33 eV, at Γ. Here k is in the reciprocal axes of the conventional cell."]}, "run_times": {"this_calculation": ["r²SCAN+D3 single point, 2 runs (20 atoms): 10 s (36 k-points, spin-polarised) and 14 s (150 k-points) on 4 vCPUs (AMD EPYC).", "r²SCAN+D3 relaxation (20 atoms, 36 k-points, 5 steps): 23 s on 4 vCPUs (Intel Xeon).", "r²SCAN+D3 single point with band energies (20 atoms, 36 k-points, bands at 73 k-points): 8 s on 16 vCPUs (AMD EPYC).", "r²SCAN+D3 single point with band energies, 2 runs (20 atoms, 36 k-points): 9 s (bands at 7 k-points) and 11 s (bands at 33 k-points) on 4 vCPUs.", "s-dftd3, D3 dispersion energies at several volumes (20 atoms): 1 s on 4 vCPUs (AMD EPYC).", "Together these used 6.7 vCPU-minutes."]}}